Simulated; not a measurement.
{"fragment": "HCN", "formula": "CHN", "covered_by": "CN*, 7 in the cell, or 6.8 a nm²", "face": "Ir(111)", "about": "Part of a network of reactions for the thermal atomic layer deposition of Ir on itself. The slab was cut from the crystal at rev-vdW-DF2's lattice (a = 3.859 Å), and is 11.1 Å thick, with its lowest 67% of atoms held. In rev-vdW-DF2's tests of this slab with Cl, CO and an adatom, a finer k-mesh than the energies' moved an energy of adsorption by up to 0.02 eV (1.0%), a wider cell (where the site was the same) by 0.05 eV (2.3%), and more held layers by 0.06 eV (2.9%), where the percentages are of those energies' mean size.", "method": "Plane-wave PAW DFT in our DFT code. rev-vdW-DF2 made the structures and vibrations, from starts that learned potentials proposed, and r²SCAN+rVV10, optB88-vdW and RPBE are single points on those structures. optB88-vdW is close kin to rev-vdW-DF2, so their agreement shows little. RPBE has no dispersion, so it binds large fragments too weakly, to the slab and to each other. A star marks what is adsorbed. Energies are electronic, with no zero-point energy unless they say so. PET-MAD ran with D3 dispersion. The slab is Ir96, with its lowest 64 atoms held, in a cell of 1.03 nm² by 27.5 Å, with a dipole correction. Its k-mesh is 2×2 shifted for structures and 3×3 shifted for energies, which are extrapolated from a Gaussian smearing of 0.2 eV. Each energy had a search for lower electronic states. rev-vdW-DF2's also tested for a magnet, and the other methods have spin only where it found one. In a bond or a structure the slab's atoms are marked (s) and the layer's (l), and z is from the slab's highest atom under the layer alone. Atoms count as bonded within 1.22 times the sum of their covalent radii plus 0.1 Å, and hollows of different stacking aren't told apart. Wavenumbers are with the slab held still, so by the reduced mass the stretch of a bond to one of its atoms is too low, by up to about half where that atom is much the lighter. The layer is held still too, so the stretch of a heavy atom's bond to one of its light atoms can be several times too low. The layer's copies are spectators, and whatever the equation names is added to them. Every structure has that same count, which stay whole on the slab but are arranged anew, and its energy is taken against the layer alone, as its own search arranged it, which needn't be the lowest way. What is added can squeeze the spectators into the rest of a small cell, which can cost more than on a wide face at this coverage. Only a metal atom that is added, bare or in a complex, may bond to spectators, and not if one of its ligands is their like. Any other bond to one counts as another species, and so as another step. Whether such a layer would form, or last at a process's temperature, isn't tested here.", "the_layer_alone_in_rev-vdW-DF2": {"copies_by_their_bonds": {"C to 2 Ir; N to 1 Ir": 6, "C to 1 Ir": 1}}, "known_errors": ["Against 9 binding energies of H, O and small molecules on Ru, Rh and Ir, derived from measurements, the mean absolute error was 0.33 eV (29% of the mean size) in rev-vdW-DF2, 0.49 (43%) in r²SCAN+rVV10, 0.33 (29%) in optB88-vdW and 0.29 (25%) in RPBE. In rev-vdW-DF2, all of them were too strong. RPBE's error is mostly that of NH₃ and two alkanes, which it binds too weakly or not at all. In rev-vdW-DF2, 7 differences between them of over 0.2 eV (0.61 on average) were 25% off, and 100% had the right sign. So rev-vdW-DF2 missed our pass mark (0.2 eV and 25%, with differences under 50% off and 85% right in sign). Trends between faces are barely tested. No measured case had a halogen, a precursor or a large ligand, or was on Mo or a compound.", "That check is of clean faces. Among spectators only two values were checked, water's binding among O on Ru and CO's barrier to burning among O on Rh (with 0.44 of a layer, against the measured 0.5), and the mean absolute error was 0.18 eV (20% of the mean size) in rev-vdW-DF2, 0.33 (37%) in r²SCAN+rVV10, 0.18 (21%) in optB88-vdW and 0.27 (30%) in RPBE. These are too few for a pass.", "A lower arrangement may exist. A fragment that is no step's reactant has seldom had such a start.", "Of 161 random states and tops on covered faces, a search twice as long from another seed found one lower by over 0.1 eV for 29 (18%), by 1.12 eV at most, and only a higher one for 25. It found one for 1 of the 2 that had none.", "In 14 random cases with no spin in the narrower cells, VASP's r²SCAN+rVV10 gave the saddles' heights over their two ends within 0.008 eV of this program's on average (1.0% of their mean size), and 0.04 eV at worst."], "search": "The learned potential PET-MAD relaxed 72 starts, and then 32 changes to the lowest. Another learned potential relaxed the lowest again. DFT relaxed 4 of the proposed structures.", "reaction": "HCN(g) → HCN*", "its_energy_eV": {"covered": {"rev-vdW-DF2": -1.41, "r²SCAN+rVV10": -1.53, "optB88-vdW": -1.49, "RPBE": -0.75, "range": "0.78 eV, 60% of their mean size (0.12 eV without RPBE)", "signs": "agree"}, "clean": {"rev-vdW-DF2": -1.42, "r²SCAN+rVV10": -1.67, "optB88-vdW": -1.27, "RPBE": -0.67}}, "rise_from_the_clean_face_eV": {"rev-vdW-DF2": 0.0, "r²SCAN+rVV10": 0.13, "optB88-vdW": -0.21, "RPBE": -0.08, "range": "0.34 eV, 324% of their mean size (0.34 eV without RPBE)", "signs": "differ"}, "in_rev-vdW-DF2": {"bonded": "N to 1 Ir", "bonded_on_the_clean_face": "C to 2 Ir; N to 2 Ir", "bonds_to_the_slab_Å": {"N3–Ir(s)": [1.97]}, "own_bonds_Å": {"C1–H2": 1.08, "C1–N3": 1.15}, "bader_charge_e": 0.13, "bader_charges_e": {"C1": 1.06, "H2": 0.28, "N3": -1.21}, "work_function_eV": {"the_layer_alone": 7.6, "with_it": 6.98}, "wavenumbers_cm-1": "101 126 304 326 378 658 677 2160 3345", "to_the_nearest_spectators_Å": ["N3–C(l) 2.91", "N3–C(l) 2.96", "N3–N(l) 2.99"], "structure_Å": "C1 0.00 0.00 3.10; H2 -0.01 -0.09 4.18; N3 0.00 0.10 1.96; Ir(s) -0.02 0.18 -0.01; C(l) 1.31 2.69 1.94; C(l) -1.55 -2.43 1.93; N(l) -2.88 0.82 2.22"}, "run_times": ["a search for a fragment's layers with the learned potential PET-MAD (132 atoms): 5,350 s on 16 vCPUs (AMD EPYC).", "anneals by molecular dynamics, and relaxations with a learned potential, and not DFT (110 atoms): 112 s on one shared H100.", "relaxations with a learned potential, and not DFT, 2 runs (110 to 113 atoms): 2 to 3 s each on one shared H100.", "rev-vdW-DF2 relaxation of a slab in our DFT code, 9 runs (110 to 113 atoms): 85 to 521 s each on 16 vCPUs (AMD EPYC, Intel Xeon).", "rev-vdW-DF2 single point on a slab in our DFT code, with a search for lower electronic states, 3 runs (110 to 113 atoms): 212 to 953 s each on 16 vCPUs (AMD EPYC, Intel Xeon).", "a search for a fragment's poses with the learned potential PET-MAD (99 atoms): 209 s on 16 vCPUs (AMD EPYC).", "a search for a fragment's poses among spectators with the learned potential PET-MAD (113 atoms): 667 s on 16 vCPUs (Intel Xeon).", "r²SCAN+rVV10 single point on a slab in our DFT code, with a search for lower electronic states, 2 runs (110 to 113 atoms): 251 to 783 s each on 16 vCPUs (AMD EPYC, Intel Xeon).", "optB88-vdW single point on a slab in our DFT code, with a search for lower electronic states, 2 runs (110 to 113 atoms): 66 to 422 s each on 16 vCPUs (AMD EPYC, Intel Xeon).", "RPBE single point on a slab in our DFT code, with a search for lower electronic states, 2 runs (110 to 113 atoms): 61 to 145 s each on 16 vCPUs (AMD EPYC, Intel Xeon).", "rev-vdW-DF2 force constants of an adsorbate by finite differences in our DFT code (113 atoms): 1,052 s on 16 vCPUs (Intel Xeon)."]}